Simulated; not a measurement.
{"formula": "VBO3", "space_group": "R-3c", "property": "lattice thermal conductivity", "of": {"temperature_K": 300}, "method": {"name": "the phonons' Boltzmann equation with three-phonon, four-phonon and isotope scattering but none by spins, and wave-like tunnelling between branches, on forces from r²SCAN+U", "program": "The DFT code, phono3py 4.13 and FourPhonon 1.3, with our own scripts for the force constants", "known_error": "In our test of r²SCAN near 300 K on 44 crystals that are bonded in three dimensions, it lay typically 13% above single crystals' measured values and 50% above polycrystals', and one in ten was off by a factor of 2. None of those was a metal or a magnet, or held hydrogen."}, "notes": ["The crystal is taken as perfectly ordered, and any mixing of its elements on one kind of site, as in a solid solution, would usually lower the conductivity, and greatly if their masses differ widely.", "The conductivity is a mean over directions, for the perfect lattice as it is at 0 K, whether or not that survives to this temperature.", "The force constants were fitted to the forces in 96 randomly displaced supercells, with Born charges found by perturbation theory with PBEsol+U, on the crystal as relaxed in that, with a U of 2.4 eV on V.", "The forces are those of the ferromagnetic state that was calculated, at 0 K. Heat that the spins carry is left out, and so is their scattering of phonons. That scattering would lower the lattice's part, above all where the spins are disordered. In our test at 300 K, MnF₂, MnO and MnTe, and NiO and Fe₂O₃ with a U, came out at 0.7 to 1.4 times their measured conductivities, but Cr₂O₃ at 3.4 times.", "The strongest bonds set the cubic forces' share, which says little of a loosely held atom.", "The carriers' medians are weighted by the heat that each mode carries, and that of the free path needn't be the product of the other two. These medians follow whichever modes still carry the heat, so more scattering can raise them.", "Branches are counted from the lowest at each wavevector.", "The phonons' mesh has 1,089 wavevectors, and a listed mode's share of the heat is that of all its equivalent wavevectors together. The modes nearest Γ also stand for the longer waves that the mesh misses, so their shares, and those of the lowest frequencies, depend on the mesh.", "Tunnelling between branches is in the conductivity, and is left out of the shares of the heat and of the medians.", "The grains' walls are taken to scatter every phonon. The values by axis within one grain have the bulk crystal's tunnelling.", "The heat capacity and the diffusivity too are the vibrations' alone.", "Wavevectors q are in the reciprocal axes of the conventional cell.", "The remaining notes are on the crystal's structure and ground state.", "The measured crystal that matches it was made under high pressure, and may be only metastable at normal pressure.", "In our tests on oxides, the gap in r²SCAN with a U missed measured ones by 0.5 eV on average, and was about as often too wide as too narrow.", "r²SCAN+U can choose the wrong magnetic order, or give one to a crystal that really has none."], "values": {"conductivity_W_per_m_K": 32, "conductivity_by_axis_W_per_m_K": {"a": 33, "b": 33, "c": 31}, "isotopically_pure_conductivity_W_per_m_K": 32, "conductivity_in_100_nm_grains_W_per_m_K": 21, "conductivity_by_axis_within_one_100_nm_grain_W_per_m_K": {"a": 21, "b": 21, "c": 19}, "frequency_below_which_heat_is_carried_in_100_nm_grains_cm-1": {"50%": 179, "90%": 313}, "percent_of_heat_by_the_lowest_three_branches_in_100_nm_grains": 67, "lattice_thermal_diffusivity_mm2_per_s": 11, "isochoric_heat_capacity_MJ_per_m3_K": 2.8, "heat_carriers": {"median_free_path_nm": 43, "median_speed_km_per_s": 4.5, "median_lifetime_ps": 9.1, "percent_of_heat_capacity_that_carries_half_the_heat": 3.2}, "frequency_below_which_heat_is_carried_cm-1": {"50%": 152, "90%": 287}, "percent_of_heat_by_frequency_cm-1": {"0 to 50": 6, "50 to 100": 23, "100 to 150": 20, "150 to 200": 23, "200 to 250": 13, "250 to 300": 6, "300 to 350": 5, "over 350": 4}, "percent_of_heat_by_branch": {"1": 24, "2": 26, "3": 26, "4": 7, "5": 3, "6": 2, "7 to 30": 12}, "modes_that_carry_the_most_heat": [{"branch": 3, "at": "q = (0, 0, 1/3)", "equivalent_wavevectors": 2, "frequency_cm-1": 61, "speed_km_per_s": 7.8, "lifetime_ps": 95, "percent_of_heat": 3.1}, {"branch": 3, "at": "q = (1/11, 0, 0)", "equivalent_wavevectors": 6, "frequency_cm-1": 75, "speed_km_per_s": 9.8, "lifetime_ps": 23, "percent_of_heat": 3.0}, {"branch": 2, "at": "q = (1/11, 0, 0)", "equivalent_wavevectors": 6, "frequency_cm-1": 40, "speed_km_per_s": 5.5, "lifetime_ps": 57, "percent_of_heat": 2.3}, {"branch": 3, "at": "q = (0, 1/11, 1/3)", "equivalent_wavevectors": 6, "frequency_cm-1": 90, "speed_km_per_s": 8.3, "lifetime_ps": 22, "percent_of_heat": 1.9}, {"branch": 2, "at": "q = (1/11, 0, 1/3)", "equivalent_wavevectors": 6, "frequency_cm-1": 52, "speed_km_per_s": 4.8, "lifetime_ps": 60, "percent_of_heat": 1.7}, {"branch": 3, "at": "q = (1/11, 0, 1/3)", "equivalent_wavevectors": 6, "frequency_cm-1": 97, "speed_km_per_s": 9.0, "lifetime_ps": 14, "percent_of_heat": 1.5}, {"branch": 3, "at": "q = (1/11, 1/11, 1/3)", "equivalent_wavevectors": 12, "frequency_cm-1": 138, "speed_km_per_s": 8.7, "lifetime_ps": 9.1, "percent_of_heat": 1.4}, {"branch": 1, "at": "q = (1/11, 0, 0)", "equivalent_wavevectors": 6, "frequency_cm-1": 35, "speed_km_per_s": 4.7, "lifetime_ps": 45, "percent_of_heat": 1.4}], "heat_capacity_weighted_anharmonic_linewidth_percent_of_frequency": 0.57, "cubic_forces_at_classical_thermal_displacements_percent_of_harmonic": 12, "four_phonon_percent_of_heat_carrying_phonons_scattering": 3, "tunnelling_percent_of_conductivity": 1}, "structure": {"cell": {"a": 4.628, "c": 14.55}, "sites": [["V", "6b", 0, 0, 0], ["B", "6a", 0, 0, 0.25], ["O", "18e", 0.2976, 0, 0.25]], "relaxed_in": "r²SCAN+U (U = 1 eV on V)", "starting_structure": "a measured one from the Crystallography Open Database"}, "ground_state": {"method": "r²SCAN+U", "program": "dft", "energy_above_hull_meV_per_atom": 0, "magnetic_order": "ferromagnetic"}, "notes_on_the_results": {"notes": ["The conductivity would be 4% higher without four-phonon scattering, and unchanged in the relaxation-time approximation.", "Our own correction for the longest sound waves, which phono3py's mesh samples poorly, gives 8% of the conductivity.", "By the fitted force constants, the lowest optical mode at Γ is 247 cm⁻¹, with 74% of its kinetic energy on O and 25% on V; and the lowest mode of the waves that double the cell, at q = (0, 0, 3/2), is 157 cm⁻¹, moving the atoms mostly perpendicular to c, with 47% of its kinetic energy on O, 43% on V and 10% on B.", "A separate calculation of its harmonic spectrum, by frozen waves, found no imaginary mode at its own wavevectors."]}, "run_times": {"this_property": ["Drawing of randomly displaced supercells: 2 s on 4 vCPUs (Intel Xeon).", "r²SCAN+U single point, 44 runs (spin-polarised): from 9 s (40 atoms, 12 k-points) to 78 s (50 atoms, 50 k-points) on 16 vCPUs, summing to 16 min.", "r²SCAN+U single point, 54 runs (spin-polarised): from 21 s (40 atoms, 12 k-points) to 3.5 min (50 atoms, 16 k-points) on 4 vCPUs, summing to 55 min.", "r²SCAN+U single point, 2 runs (50 atoms, 24 k-points, spin-polarised): 4 s each on one H100 GPU.", "PBEsol+U single point, 5 runs (10 atoms, spin-polarised): from 3 s (100 k-points) to 9 s (448 k-points) on 4 vCPUs, summing to 24 s.", "PBEsol+U search for the lowest filling of the orbitals, 2 runs (10 atoms, 25 k-points, spin-polarised, light settings): 2 to 5 s each on 4 vCPUs.", "PBEsol+U relaxation (10 atoms, 100 k-points, spin-polarised, 5 steps): 7 s on 4 vCPUs (Intel Xeon 6975P-C).", "PBEsol+U single point with band energies, 3 runs (10 atoms, 448 k-points, spin-polarised): from 7 s (bands at 22 k-points) to 17 s (bands at 19 k-points) on 4 vCPUs, summing to 40 s.", "PBEsol+U DFPT permittivity and Born charges with their ground state (10 atoms, 245 k-points, 384-point k-mesh for the field's response in a reduced basis, 1,344-point k-mesh for the sum of the electric susceptibility, spin-polarised): 1.8 min on one H100 GPU.", "phono3py and FourPhonon, phonon Boltzmann transport with three-phonon scattering and randomly sampled four-phonon processes, after a fit of force constants to given forces (10 atoms, 1,089 three-phonon q-points): 3.5 min on 16 vCPUs (AMD EPYC).", "Together these used 9.0 vCPU-hours and 2.0 min of an H100."]}}